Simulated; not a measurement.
{"formula": "Sr3P4O13", "space_group": "P-1", "property": "electric field gradients and quadrupole couplings", "method": {"name": "r²SCAN", "program": "dft", "known_error": "In our tests on 74 crystals, 83 quadrupole couplings of various elements lay typically 10% from the measured ones, and within 25% four times in five, though small ones can be far off."}, "notes": ["The gradients are for atoms at rest. Vzz is the tensor's principal value of largest size. A coupling is the size of eQVzz/h, for the isotope's tabulated quadrupole moment Q (Stone, IAEA, INDC(NDS)-0833, 2021). A site's number counts its element's sites in the structure's order.", "The remaining notes are on the crystal's structure and ground state.", "The gap in r²SCAN is typically 20 to 30% too narrow, by our tests."], "caution": "Some of these results are doubtful; see the notes after them.", "structure": {"cell": {"a": 7.285, "b": 7.732, "c": 10.184, "alpha": 102.32, "beta": 103.46, "gamma": 94.49}, "sites": [["Sr", "2i", 0.2074, 0.2173, 0.1374], ["Sr", "2i", 0.2528, 0.0223, 0.7591], ["Sr", "2i", 0.2852, 0.7703, 0.376], ["P", "2i", 0.1365, 0.4612, 0.86], ["P", "2i", 0.1698, 0.1914, 0.4884], ["P", "2i", 0.3249, 0.8111, 0.0241], ["P", "2i", 0.361, 0.538, 0.6545], ["O", "2i", 0.0273, 0.1799, 0.5737], ["O", "2i", 0.0442, 0.4864, 0.2141], ["O", "2i", 0.095, 0.129, 0.3325], ["O", "2i", 0.1248, 0.2821, 0.8936], ["O", "2i", 0.1635, 0.9003, 0.9521], ["O", "2i", 0.2349, 0.6027, 1.002], ["O", "2i", 0.2395, 0.4049, 0.5157], ["O", "2i", 0.2935, 0.4669, 0.7743], ["O", "2i", 0.3163, 0.7202, 0.6418], ["O", "2i", 0.3464, 0.1065, 0.5433], ["O", "2i", 0.3772, 0.8851, 0.181], ["O", "2i", 0.4332, 0.4865, 0.3181], ["O", "2i", 0.4948, 0.808, 0.9633]], "relaxed_in": "r²SCAN", "starting_structure": "a measured one from the Crystallography Open Database"}, "values": {"sites": {"Sr1": {"Vzz_1e21_V_per_m2": -5.62, "asymmetry": 0.51, "isotope": "87Sr", "quadrupole_coupling_size_MHz": 41.5, "highest_NQR_line_MHz": 6.76}, "Sr2": {"Vzz_1e21_V_per_m2": -4.02, "asymmetry": 0.27, "isotope": "87Sr", "quadrupole_coupling_size_MHz": 29.7, "highest_NQR_line_MHz": 4.91}, "Sr3": {"Vzz_1e21_V_per_m2": 6.01, "asymmetry": 0.98, "isotope": "87Sr", "quadrupole_coupling_size_MHz": 44.3, "highest_NQR_line_MHz": 6.78}, "P1": {"Vzz_1e21_V_per_m2": -6.84, "asymmetry": 0.78}, "P2": {"Vzz_1e21_V_per_m2": 6.77, "asymmetry": 0.3}, "P3": {"Vzz_1e21_V_per_m2": 6.72, "asymmetry": 0.23}, "P4": {"Vzz_1e21_V_per_m2": -6.51, "asymmetry": 0.89}, "O1": {"Vzz_1e21_V_per_m2": 8.36, "asymmetry": 0.23, "Vzz_axis": "towards a neighbouring P", "isotope": "17O", "quadrupole_coupling_size_MHz": 5.18, "highest_NQR_line_MHz": 1.54}, "O2": {"Vzz_1e21_V_per_m2": 7.63, "asymmetry": 0.21, "Vzz_axis": "towards a neighbouring P", "isotope": "17O", "quadrupole_coupling_size_MHz": 4.72, "highest_NQR_line_MHz": 1.4}, "O3": {"Vzz_1e21_V_per_m2": 8.23, "asymmetry": 0.1, "Vzz_axis": "towards a neighbouring P", "isotope": "17O", "quadrupole_coupling_size_MHz": 5.1, "highest_NQR_line_MHz": 1.53}, "O4": {"Vzz_1e21_V_per_m2": 8.34, "asymmetry": 0.22, "Vzz_axis": "towards a neighbouring P", "isotope": "17O", "quadrupole_coupling_size_MHz": 5.16, "highest_NQR_line_MHz": 1.53}, "O5": {"Vzz_1e21_V_per_m2": 8.19, "asymmetry": 0.13, "Vzz_axis": "towards a neighbouring P", "isotope": "17O", "quadrupole_coupling_size_MHz": 5.07, "highest_NQR_line_MHz": 1.52}, "O6": {"Vzz_1e21_V_per_m2": 12.7, "asymmetry": 0.56, "Vzz_axis": "at 24° to its shortest bond (to P)", "isotope": "17O", "quadrupole_coupling_size_MHz": 7.83, "highest_NQR_line_MHz": 2.23}, "O7": {"Vzz_1e21_V_per_m2": 12.7, "asymmetry": 0.51, "Vzz_axis": "at 24° to its shortest bond (to P)", "isotope": "17O", "quadrupole_coupling_size_MHz": 7.88, "highest_NQR_line_MHz": 2.26}, "O8": {"Vzz_1e21_V_per_m2": 14.4, "asymmetry": 0.26, "Vzz_axis": "at 14° to its shortest bond (to P)", "isotope": "17O", "quadrupole_coupling_size_MHz": 8.91, "highest_NQR_line_MHz": 2.64}, "O9": {"Vzz_1e21_V_per_m2": 8.35, "asymmetry": 0.33, "Vzz_axis": "towards a neighbouring P", "isotope": "17O", "quadrupole_coupling_size_MHz": 5.17, "highest_NQR_line_MHz": 1.52}, "O10": {"Vzz_1e21_V_per_m2": 7.83, "asymmetry": 0.23, "Vzz_axis": "towards a neighbouring P", "isotope": "17O", "quadrupole_coupling_size_MHz": 4.84, "highest_NQR_line_MHz": 1.44}, "O11": {"Vzz_1e21_V_per_m2": 7.84, "asymmetry": 0.2, "Vzz_axis": "towards a neighbouring P", "isotope": "17O", "quadrupole_coupling_size_MHz": 4.86, "highest_NQR_line_MHz": 1.45}, "O12": {"Vzz_1e21_V_per_m2": 7.73, "asymmetry": 0.35, "Vzz_axis": "towards a neighbouring P", "isotope": "17O", "quadrupole_coupling_size_MHz": 4.79, "highest_NQR_line_MHz": 1.4}, "O13": {"Vzz_1e21_V_per_m2": 8.36, "asymmetry": 0.16, "Vzz_axis": "towards a neighbouring P", "isotope": "17O", "quadrupole_coupling_size_MHz": 5.17, "highest_NQR_line_MHz": 1.54}}}, "ground_state": {"method": "r²SCAN", "program": "dft", "energy_above_hull_meV_per_atom": 0, "magnetic_order": "none"}, "notes_on_the_results": {"notes": ["By Löwdin's projections, O6's p orbital along the axis of Vzz holds 1.48 electrons, and the two across it 1.80 each on average; O7's p orbital along the axis of Vzz holds 1.48 electrons, and the two across it 1.79 each on average; O8's p orbital along the axis of Vzz holds 1.48 electrons, and the two across it 1.82 each on average. These counts move charge from anions to cations, so they compare only between sites with like neighbours, and to about 0.03 electron. In our tests such counts followed large changes of a gradient, but not always those of about 10%.", "Where the asymmetry is near 1, Vzz's sign and axis say little."]}, "run_times": {"this_property": ["r²SCAN single point with electric field gradients (40 atoms, 96 k-points): 25 s on 16 vCPUs (AMD EPYC).", "r²SCAN single point (40 atoms, 96 k-points): 44 s on 16 vCPUs (AMD EPYC).", "Together these used 18 vCPU-minutes."]}}